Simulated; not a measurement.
{"formula": "Ca3Ti2O7", "space_group": "Cmc2_1", "property": "surface energy and band edges", "of": {"face": "(0 1 0)", "termination": "4 O, with 3 O at 0.78 Å beneath it as cut"}, "method": {"name": "r²SCAN on a slab", "program": "dft"}, "notes": ["The slab is bare and stoichiometric. A learned potential (PET-OMat) chose its cut and starting positions, from which r²SCAN relaxed it.", "The remaining notes are on the crystal's structure and ground state.", "The gap in r²SCAN is typically 20 to 30% too narrow, by our tests."], "caution": "Some of these results are doubtful; see the notes after them.", "values": {"surface_energy_J_per_m2": null, "ionisation_energy_eV": null, "electron_affinity_eV": null}, "structure": {"cell": {"a": 19.387, "b": 5.406, "c": 5.451}, "sites": [["Ca", "4a", 0, 0.2463, 0], ["Ca", "8b", 0.1876, 0.2415, 0.076], ["Ti", "8b", 0.0996, 0.2499, 0.5438], ["O", "4a", 0, 0.3214, 0.5517], ["O", "8b", 0.0843, 0.0388, 0.2446], ["O", "8b", 0.1121, 0.4601, 0.8241], ["O", "8b", 0.1976, 0.1862, 0.5164]], "relaxed_in": "r²SCAN", "starting_structure": "a calculated one from the Materials Project", "slab": {"atoms": 96, "thickness_A": 10.8, "surface_cell": {"a": 5.45, "b": 19.39, "gamma": 90.0}}}, "ground_state": {"method": "r²SCAN", "program": "dft", "energy_above_hull_meV_per_atom": 11, "magnetic_order": "none"}, "notes_on_the_results": {"notes": ["More than 3.5 Å below the face, neighbouring atoms move 1.1 Å against each other as the slab relaxes, so it may no longer be a piece of this crystal. So its figures are unreliable, and none is given as a value.", "The cut breaks 13.2 Ca–O (2.34 to 2.64 Å) and 7.6 Ti–O (1.93 to 1.99 Å) bonds per nm², besides 9.5 Ca–O (3.08 to 3.12 Å) contacts, for the two new faces together."], "on_the_method": {"known_error": "None applies, since it gives no value."}}, "run_times": {"this_property": ["The learned potential PET-OMat, first guess at the structure, which DFT may not use (24 atoms): 7 s on 4 vCPUs (AMD EPYC).", "The learned potential PET-OMat, screening and relaxations of candidate slabs, 5 runs: from 78 s (at most 128 atoms, 1 face) to 7.8 min (at most 128 atoms, 12 faces) on 16 vCPUs, summing to 18 min.", "r²SCAN relaxation in a fixed cell, 5 runs (cell with vacuum): from 40 s (48 atoms, 9 k-points, 4 steps) to 8.4 min (96 atoms, 3 k-points, 15 steps) on 16 vCPUs, summing to 18 min.", "r²SCAN single point, 9 runs: from 17 s (24 atoms, 72 k-points) to 17 min (72 atoms, 60 k-points, cell with vacuum) on 16 vCPUs, summing to 29 min.", "r²SCAN single point, 5 runs: from 18 s (24 atoms, 40 k-points) to 59 s (48 atoms, 6 k-points, cell with vacuum) on 4 vCPUs (AMD EPYC), summing to 2.5 min.", "r²SCAN single point with band energies, 2 runs (72 atoms, cell with vacuum): 3.0 min (8 k-points, bands at 18 k-points) and 7.3 min (16 k-points, bands at 28 k-points) on 16 vCPUs.", "r²SCAN single point with band energies (24 atoms, 36 k-points, bands at 1 k-point): 16 s on 4 vCPUs (AMD EPYC).", "HSE06 single point with band energies (24 atoms, 36 k-points, bands at 3 k-points): 2.0 min on 16 vCPUs (Intel Xeon).", "HSE06 single point, 2 runs (48 atoms, cell with vacuum): 4.3 min (9 k-points) and 22 min (6 k-points) on 16 vCPUs.", "Together these used 28 vCPU-hours.", "These runs were for 4 cuts of its faces together."]}}